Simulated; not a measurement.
{"formula": "Rh2Ir9Pt", "space_group": "P4/mmm", "property": "electric field gradients and quadrupole couplings", "method": {"name": "r²SCAN", "program": "dft", "known_error": "These runs use's own PAW data, which differ from the ground state's."}, "notes": ["The gradients are for atoms at rest. Vzz is the tensor's principal value of largest size. A coupling is the size of eQVzz/h, for the isotope's tabulated quadrupole moment Q (Stone, IAEA, INDC(NDS)-0833, 2021). A site's number counts its element's sites in the structure's order.", "Spin–orbit coupling is left out, which can move the gradients at and beside Ir and Pt. In our tests it moved some heavy elements' by next to nothing, and Bi's in Bi₂Se₃ by over half.", "We haven't compared a gradient at Pt with measurement, so the known error doesn't cover it."], "caution": "Some of these results are doubtful; see the notes after them.", "structure": {"cell": {"a": 3.843, "c": 11.54}, "sites": [["Rh", "2g", 0, 0, 0.3336], ["Ir", "1c", 0.5, 0.5, 0], ["Ir", "2e", 0, 0.5, 0.5], ["Ir", "2h", 0.5, 0.5, 0.3344], ["Ir", "4i", 0, 0.5, 0.1696], ["Pt", "1a", 0, 0, 0]], "relaxed_in": "r²SCAN", "starting_structure": "a calculated one from the Alexandria database"}, "values": {"sites": {"Rh": {"Vzz_1e21_V_per_m2": -0.31, "asymmetry": 0.0}, "Ir1": {"Vzz_1e21_V_per_m2": -0.9, "asymmetry": 0.0, "Vzz_axis": "along c", "isotope": "191Ir", "quadrupole_coupling_size_MHz": 17.7, "highest_NQR_line_MHz": 8.84}, "Ir2": {"Vzz_1e21_V_per_m2": -2.08, "asymmetry": 0.24, "Vzz_axis": "at right angles to c", "isotope": "191Ir", "quadrupole_coupling_size_MHz": 41.0, "highest_NQR_line_MHz": 20.7}, "Ir3": {"Vzz_1e21_V_per_m2": -3.05, "asymmetry": 0.0, "Vzz_axis": "along c", "isotope": "191Ir", "quadrupole_coupling_size_MHz": 60.1, "highest_NQR_line_MHz": 30.1}, "Ir4": {"Vzz_1e21_V_per_m2": -2.67, "asymmetry": 0.12, "Vzz_axis": "at right angles to c", "isotope": "191Ir", "quadrupole_coupling_size_MHz": 52.7, "highest_NQR_line_MHz": 26.4}, "Pt": {"Vzz_1e21_V_per_m2": 1.0, "asymmetry": 0.0}}}, "ground_state": {"method": "r²SCAN", "program": "dft", "energy_above_hull_meV_per_atom": 42, "magnetic_order": "none"}, "notes_on_the_results": {"notes": ["At Ir1, a coarser mesh of k-points changes the gradient by 8%.", "At Ir4, a coarser mesh of k-points changes the gradient by 8%.", "By Löwdin's projections in the DFT code, Ir2's d orbitals hold 7.85 electrons, and dxy + dx²−y² − (dxz + dyz)/2 − dz² is +0.03, with z along the axis of Vzz; Ir3's d orbitals hold 7.85 electrons, and dxy + dx²−y² − (dxz + dyz)/2 − dz² is +0.02, with z along the axis of Vzz; Ir4's d orbitals hold 7.87 electrons, and dxy + dx²−y² − (dxz + dyz)/2 − dz² is +0.02, with z along the axis of Vzz. These counts move charge from anions to cations, so they compare only between sites with like neighbours, and to about 0.03 electron. A positive imbalance makes Vzz more positive, but uneven p orbitals, which aren't counted, often outweigh it.", "The gradient at Pt is what is left of large parts that cancel.", "The gradient at Ir1, Ir2, Ir3 and Ir4 is less sure than the known error says.", "At Rh and Pt, a coarser mesh of k-points may change the gradient by up to a quarter, or by 0.04 × 10²¹ V/m² where it is small."]}, "run_times": {"this_property": ["r²SCAN single point with electric field gradients (12 atoms, 1,152 k-points): 1.7 min on 4 vCPUs (Intel Xeon).", "r²SCAN single point with electric field gradients on a coarser k-mesh as a check (12 atoms, 486 k-points): 16 s on 4 vCPUs (Intel Xeon).", "r²SCAN single point (12 atoms, 486 k-points): 62 s on 4 vCPUs (Intel Xeon).", "Together these used 12 vCPU-minutes."]}}